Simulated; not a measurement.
{"formula": "La2CoFeO6", "space_group": "Fm-3m", "property": "orbital make-up of the electronic states", "method": {"name": "r²SCAN+U (U = 2.3 eV on Co and 2.5 eV on Fe), with Löwdin's projections of the states", "program": "our DFT code", "known_error": "In our tests on eleven compounds of Cr to Ni, VASP's U, which acts on other orbitals than our DFT code's, gave the d states 1 to 9 points more of the valence edge, in one made the lowest empty state another band's, and moved the d states' centre up by up to 0.4 eV and the anion's p down by up to 0.6 in the five where those were compared, while another choice of orbitals often changes a share by 10 to 60% of itself."}, "notes": ["Our DFT code projects the states on free atoms' orbitals, made orthogonal by Löwdin's method, and our own script averages over energy, so counts and shares are approximate.", "A shell's centre is the mean energy of the middle 80% of its filled states, over all its element's atoms, and its marks are the means around their 10% and 90% points. Its count includes its share of the bonds, so a formally empty shell has one too.", "What a shell has below the lowest energy that is counted, as in the 2s bands of N, O and F, is left out, so its count can be short.", "Energies are from the valence-band top, and states are counted down to −12 eV. A shell may have gaps between its marks, so its centre is a mean and needn't be a level. Weight in a distant band can pull a mark far out, and the centre too.", "The U lowers the filled states of the shell that it acts on and raises the empty ones, so these figures depend on its size.", "The shares of the highest filled and the lowest empty state are means over any states that are degenerate with them. Those within 0.3 eV can differ, since a flatter band nearby can outweigh that state.", "The rest of the states lies in shells that aren't named, such as most elements' outer s, or in no orbital, as between the atoms. Most metals' empty p shells aren't projected on, so their neighbours' counts and shares take in part of that weight.", "The d shell of La is wide enough to take in part of the neighbours' states, so its weight in the filled states can be too high.", "The f shell of La is empty in the free atom, so its count is mixed in from other states, and its weight in the filled states depends much on the projection.", "The remaining notes are on the crystal's structure and ground state.", "In our tests on oxides, the gap in r²SCAN with a U missed measured ones by 0.5 eV on average, and was about as often too wide as too narrow.", "r²SCAN+U can choose the wrong magnetic order, or give one to a crystal that really has none."], "caution": "The crystal's structure or ground state is in some doubt; see the notes after the results.", "structure": {"cell": {"a": 7.695}, "sites": [["La", "8c", 0.25, 0.25, 0.25], ["Co", "4a", 0, 0, 0], ["Fe", "4b", 0.5, 0.5, 0.5], ["O", "24e", 0.2455, 0, 0]], "relaxed_in": "r²SCAN+U (U = 2.3 eV on Co and 2.5 eV on Fe)", "starting_structure": "a calculated one from the Open Quantum Materials Database"}, "values": {"filled_shells": {"La 5d": {"electrons_per_atom": 1.1, "centre_eV": -2.92, "lower_mark_eV": -5.0, "upper_mark_eV": -0.8}, "La 4f": {"electrons_per_atom": 0.2, "centre_eV": -1.91, "lower_mark_eV": -4.5, "upper_mark_eV": -0.4}, "Co 3d": {"electrons_per_atom": 7.1, "centre_eV": -1.9, "lower_mark_eV": -4.4, "upper_mark_eV": -0.1}, "Fe 3d": {"electrons_per_atom": 5.6, "centre_eV": -5.5, "lower_mark_eV": -6.8, "upper_mark_eV": -1.4}, "O 2p": {"electrons_per_atom": 5.0, "centre_eV": -2.6, "lower_mark_eV": -5.1, "upper_mark_eV": -0.5}}, "shares_within_0.3_eV_of_the_valence_band_top_percent": {"O 2p": 46, "Co 3d": 46, "Fe 3d": 3, "La 5d": 3, "La 4f": 1, "the rest": 2}, "shares_within_0.3_eV_of_the_conduction_band_bottom_percent": {"Fe 3d": 68, "Co 3d": 14, "O 2p": 10, "La 5d": 3, "La 4f": 2, "the rest": 3}, "shares_of_the_highest_filled_state_percent": {"Co 3d": 55, "O 2p": 39, "La 5d": 2, "La 4f": 2, "the rest": 1}, "shares_of_the_lowest_empty_state_percent": {"Co 3d": 57, "Fe 3d": 26, "O 2p": 7, "La 4f": 1, "the rest": 10}}, "ground_state": {"method": "r²SCAN+U", "program": "our DFT code", "energy_above_hull_meV_per_atom": 31, "magnetic_order": "antiferromagnetic"}, "notes_on_the_results": {"notes": ["The remaining notes are on the crystal's structure and ground state.", "The crystal lies 31 meV per atom above another structure of this formula, one from the Materials Project in space group P2_1/c."]}, "run_times": {"this_property": ["Our DFT code, r²SCAN+U single point with density of states (20 atoms, 6×6×6 k-mesh, 12×12×12 k-mesh for the density of states, spin-polarised): 39 s on 16 vCPUs (AMD EPYC)."]}}